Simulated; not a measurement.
{"formula": "Na2BaSrBr6", "space_group": "R3", "property": "refractive index and optical absorption", "method": {"name": "r²SCAN+rVV10 by independent particles, moved to HSE06's gap, without excitons, local fields, phonons or spin–orbit coupling", "program": "dft", "known_error": "In our tests on 54 crystals with direct gaps over 1.2 eV, it missed the refractive index measured below the gap by 3% on average, while Abbe numbers were about a quarter too high, and absorption near the edge was often only half the measured."}, "notes": ["The onsets rest on HSE06's gap, which is too narrow in such halides, and leave out excitons, which lower a real edge and so take back part of that error. In our tests on five, that gap lay from 1.5 eV under the measured edge of absorption to 0.3 above it.", "The remaining notes are on the crystal's structure and ground state.", "The gap of a halide in r²SCAN+rVV10 is typically 25 to 35% too narrow, by our tests."], "caution": "Some of these results are doubtful; see the notes after them.", "values": {"refractive_index_at_long_wavelengths": 1.71, "electronic_permittivity": 2.94, "refractive_index_at_589_nm": 1.74, "refractive_index_at_589_nm_by_polarisation": {"across c": 1.75, "along c": 1.73}, "birefringence_at_long_wavelengths": 0.014, "birefringence_at_589_nm": 0.015, "abbe_number": 35, "onset_of_direct_absorption_at_1_per_μm_eV": 5.72, "onset_above_band_gap_eV": 0.08, "onset_of_direct_absorption_at_10_per_μm_eV": 6.45, "direct_absorption_at_589_nm_per_μm": 0, "efficiency_of_an_ideal_solar_cell_0.5_μm_thick_by_direct_absorption_percent": 0.0}, "structure": {"cell": {"a": 7.639, "c": 20.05}, "sites": [["Na", "3a", 0, 0, 0], ["Na", "3a", 0, 0, 0.4947], ["Ba", "3a", 0, 0, 0.2057], ["Sr", "3a", 0, 0, 0.6969], ["Br", "9b", 0.022, 0.3176, 0.0916], ["Br", "9b", 0.0163, 0.6174, 0.259]], "relaxed_in": "r²SCAN+rVV10", "starting_structure": "a calculated one from the Alexandria database"}, "ground_state": {"method": "r²SCAN+rVV10", "program": "dft", "energy_above_hull_meV_per_atom": 64, "magnetic_order": "none"}, "notes_on_the_results": {"notes": ["Every transition is moved up by 0.61 eV, which makes the least direct gap 5.64 eV, as in HSE06. That is also its band gap.", "The transition across r²SCAN+rVV10's least direct gap, at Γ, is allowed: its Kane energy 2|p|²/m is 2.61 eV, as a mean over polarisations (0.00 across c and 7.8 along c). Another strong transition lies only 0.11 eV higher, and isn't counted.", "Some polarisation reaches 1 per μm at 5.65 eV, and at 5.76 eV all of them do, a spread of 0.10 eV. By axis, it is first reached at 5.76 eV across c and 5.65 eV along c.", "Up to 13 eV, the mean ε₂, smoothed by 0.1 eV, has a peak of 5.3 at 7.8 eV.", "Spin–orbit coupling, which is left out, narrows the least direct gap by 0.15 eV, and may move the onsets by as much."]}, "run_times": {"this_property": ["HSE06 single point with band energies (10 atoms, 16 k-points, bands at 2 k-points): 17 s on 16 vCPUs (Intel Xeon).", "r²SCAN+rVV10 single point with independent-particle optics (10 atoms, 4×4×4 k-mesh, 109 bands, k·p interpolation between the k-points): 49 s on 4 vCPUs (Intel Xeon).", "r²SCAN+rVV10 single point with independent-particle optics (10 atoms, 4×4×4 k-mesh, 1 k-point for the optics, 42 empty bands): 49 s on 4 vCPUs (Intel Xeon).", "Together these used 11 vCPU-minutes."]}}